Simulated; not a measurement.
{"formula": "V2W5Cr", "space_group": "Pbam", "property": "plasma frequency and Fermi velocity", "method": {"name": "r²SCAN", "program": "The DFT code and BoltzTraP2 26.3.1", "known_error": "In our tests on 28 metals, its plasma frequencies missed the measured ones by 13% in the median and were mostly too high, most of all in the magnets Fe and FeSn, at 1.7 and 2.6 times the measured."}, "notes": ["BoltzTraP2 interpolated the bands from 4982 irreducible k-points. The sums over the Fermi surface are at 300 K, without spin–orbit coupling. The plasma frequency is Drude's, unscreened. All electrons are taken to have one mean free path λ, which isn't calculated. Correlations that make electrons heavier are left out.", "These are the figures of the magnetic order that is given, and can change much with that order.", "The remaining notes are on the crystal's structure and ground state.", "r²SCAN puts the magnetic metals Cr, Fe and Co too low in energy beside many of their compounds, so one that has been made can seem unstable, most of all where that element is among its competing phases."], "caution": "The crystal's structure or ground state is in some doubt; see the notes after the results.", "structure": {"cell": {"a": 6.177, "b": 12.342, "c": 3.096}, "sites": [["V", "4g", 0.2488, 0.1239, 0], ["W", "2b", 0, 0, 0.5], ["W", "4g", 0.2404, 0.378, 0], ["W", "4h", 0.0062, 0.7496, 0.5], ["Cr", "2d", 0, 0.5, 0.5]], "relaxed_in": "r²SCAN", "starting_structure": "a calculated one from the Alexandria database"}, "values": {"plasma_frequency_eV": 5.48, "rms_fermi_velocity_1e5_m_per_s": 6.71, "resistivity_times_mean_free_path_1e-16_ohm_m2": 12.2, "lowest_plasma_frequency_eV": 4.97, "highest_plasma_frequency_eV": 5.74, "resistivity_times_mean_free_path_along_best_axis_1e-16_ohm_m2": 11.2, "resistivity_times_mean_free_path_along_worst_axis_1e-16_ohm_m2": 14.9}, "ground_state": {"method": "r²SCAN", "program": "dft", "energy_above_hull_meV_per_atom": 67, "magnetic_order": "antiferromagnetic"}, "notes_on_the_results": {"notes": ["The plasma frequency is 5.74 eV along c, 5.69 along a and 4.97 along b, with a root mean square of 5.48. On their own k-mesh, these sums have 0.38 states per eV and atom at the Fermi level.", "The resistivity times λ is 11.2 × 10⁻¹⁶ Ω m² along c, 11.3 along a and 14.9 along b, with a harmonic mean of 12.2.", "The remaining notes are on the crystal's structure and ground state.", "DFT often gives a metal weak moments that the real one lacks, so this one's may not be real."]}, "run_times": {"this_property": ["r²SCAN single point with band energies, 25 runs (16 atoms, 360 k-points, spin-polarised): from 60 s (bands at 415 k-points) to 3.4 min (bands at 322 k-points) on 16 vCPUs, summing to 48 min.", "BoltzTraP2, band interpolation and Boltzmann transport, 4 runs (16 atoms, 28 bands): from 10 s (95 irreducible k-points) to 21 s (1,793 irreducible k-points) on 4 vCPUs (AMD EPYC), summing to 57 s.", "BoltzTraP2, band interpolation and Boltzmann transport (16 atoms, 28 bands, 4,982 irreducible k-points): 82 s on 32 vCPUs (AMD EPYC).", "Together these used 13 vCPU-hours."]}}